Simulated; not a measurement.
{"formula": "Cs2S2O8", "space_group": "P2_1/c", "property": "Seebeck coefficient against doping and temperature", "of": {"carriers": "holes"}, "method": {"name": "Boltzmann equation at a constant relaxation time, on HSE06's bands with spin–orbit coupling", "program": "The DFT code and BoltzTraP2 26.3.1", "known_error": "In our only tests with gaps over 1 eV in r²SCAN, on three oxides and TiCoSb, whose gaps reach 2.2 eV, it fell short of all 14 measured coefficients, typically by a third. Our tests had bands that were fitted to HSE06's levels at fewer k-points. Our checks add no k-points between the lines that a note describes, so a value can occasionally be off by several times what they show, above all where many bands cross near an edge, as in a supercell."}, "notes": ["Each mass is that of one parabolic band with as many holes and the same conductivity or Seebeck coefficient.", "The values without an axis are for grains of all orientations side by side. In so low a symmetry the axes are the conductivity's principal ones, which are found anew at each doping and temperature.", "While one sign of carrier conducts, the coefficient depends on how the relaxation time changes with energy, and not on its length. The second set of values has scattering in proportion to the density of states, which in doped crystals missed measurements by more, nearly always falling short, and sometimes had the wrong sign.", "Doping only moves the Fermi level in the static crystal's bands, which is crude at 10²¹ per cm³. Phonon drag and polarons are left out, and whether the crystal can be so doped or so heated isn't calculated.", "The remaining notes are on the crystal's structure and ground state.", "The gap in r²SCAN is typically 20 to 30% too narrow, by our tests."], "caution": "Some of these results are doubtful; see the notes after them.", "structure": {"cell": {"a": 6.466, "b": 8.428, "c": 9.923, "beta": 125.42}, "sites": [["Cs", "4e", 0.0871, 0.1232, 0.354], ["S", "4e", 0.4256, 0.6353, 0.6343], ["O", "4e", 0.2536, 0.5766, 0.6707], ["O", "4e", 0.3097, 0.1448, 0.7264], ["O", "4e", 0.3374, 0.7286, 0.025], ["O", "4e", 0.4117, 0.0184, 0.0231]], "relaxed_in": "r²SCAN", "starting_structure": "a calculated one from the Materials Project"}, "values": {"net_doping_per_cm3": [1e+18, 1e+19, 1e+20, 1e+21], "seebeck_coefficient_microvolt_per_K": {"300 K": [829, 631, 432, 230], "600 K": [858, 660, 461, 260], "900 K": [870, 671, 472, 272]}, "seebeck_coefficient_with_scattering_by_density_of_states_microvolt_per_K": {"300 K": [838, 639, 440, 239], "600 K": [868, 670, 472, 271], "900 K": [879, 681, 482, 282]}, "seebeck_coefficient_by_axis_microvolt_per_K": {"best conducting": {"300 K": [815, 617, 418, 214], "600 K": [839, 641, 442, 241], "900 K": [853, 655, 456, 255]}, "second": {"300 K": [862, 664, 466, 266], "600 K": [886, 687, 488, 288], "900 K": [889, 690, 492, 291]}, "third": {"300 K": [null, null, null, null], "600 K": [876, 678, 479, 279], "900 K": [884, 686, 487, 287]}}, "conductivity_over_relaxation_time_1e18_per_ohm_m_s": {"300 K": [0.00067, 0.0067, 0.066, 0.64], "600 K": [0.00043, 0.0043, 0.043, 0.41], "900 K": [0.00031, 0.0031, 0.031, 0.3]}, "conductivity_over_relaxation_time_by_axis_1e18_per_ohm_m_s": {"best conducting": {"300 K": [0.0013, 0.013, 0.13, 1.2], "600 K": [0.00073, 0.0073, 0.073, 0.69], "900 K": [0.00049, 0.0049, 0.049, 0.46]}, "second": {"300 K": [0.00043, 0.0043, 0.043, 0.42], "600 K": [0.00036, 0.0036, 0.036, 0.35], "900 K": [0.00029, 0.0029, 0.029, 0.29]}, "third": {"300 K": [null, null, null, null], "600 K": [0.0002, 0.002, 0.02, 0.2], "900 K": [0.00016, 0.0016, 0.016, 0.16]}}, "fermi_level_below_the_valence_band_top_eV": {"300 K": [-0.21, -0.15, -0.09, -0.03], "600 K": [-0.46, -0.34, -0.22, -0.1], "900 K": [-0.71, -0.53, -0.35, -0.17]}, "conductivity_mass_in_electron_masses": {"300 K": [42, 42, 42, 44], "600 K": [65, 66, 66, 68], "900 K": [90, 90, 90, 93]}, "seebeck_mass_in_electron_masses": {"300 K": [13, 13, 13, 12], "600 K": [8.4, 8.4, 8.4, 8.0], "900 K": [6.1, 6.1, 6.1, 5.8]}, "highest_power_factor_over_relaxation_time_1e10_W_per_m_K2_s": {"300 K": 3.4, "600 K": 2.8, "900 K": 2.2}, "doping_at_that_power_factor_per_cm3": {"300 K": 1e+21, "600 K": 1e+21, "900 K": 1e+21}, "seebeck_coefficient_at_that_power_factor_microvolt_per_K": {"300 K": 230, "600 K": 260, "900 K": 272}, "gap_of_these_bands_eV": 6.27}, "ground_state": {"method": "r²SCAN", "program": "dft", "energy_above_hull_meV_per_atom": 66, "magnetic_order": "none"}, "notes_on_the_results": {"notes": ["The holes are so heavy that they may hop rather than move in bands, which the calculation assumes.", "HSE06's levels were calculated at every k-point. A rough fit to them, from r²SCAN's bands, served only to choose the first of those k-points.", "The bands have a gap of 6.27 eV, against a gap of 4.59 eV in r²SCAN with spin–orbit coupling.", "Within 0.3 eV of their top, the valence bands have maxima at the zone-boundary point k = (0.5, 0, 0) (one valley), at the zone-boundary point k = (0.5, 0.5, −0.5) (one valley, 0.01 eV lower), at Γ (one valley, shared by 2 bands, 0.05 eV lower) and at the zone-boundary point k = (0, 0.5, 0) (one valley, shared by 2 bands, 0.15 eV lower). Here k is in the reciprocal axes of the conventional cell. Valleys with a barrier of under 15 meV between them count as one. Where two bands cross, the interpolation can make the crossing look like a valley.", "The sums count the calculated bands' states within 1.2 eV of the band edges, with BoltzTraP2's limit on the Fermi function's argument (fd._FD_XMAX) set to 60. For the second set, our script finds the mean squared velocity at each energy in bins of 0.005 meV, on up to eight randomly shifted k-meshes.", "BoltzTraP2 interpolated the bands from 112 k-points that symmetry leaves distinct, and misses further points near the edges by about 2 meV. The crystal's lattice planes lie up to 8.4 Å apart, so each k-point near a band edge was put on a line of 12 across the zone, at right angles to those planes. As a check, the sums were repeated with lines of half as many, and with a Fourier series that is smoother from one line to the next, each time with other random shifts. That changes the given tables of Seebeck coefficients and conductivities by 5% or less, with a coefficient's size taken as at least 86 μV/K and at most 500. Any that it changes by over 5%, or doesn't give, is null, as is an axis's coefficient wherever its conductivity is. So is any mass or power factor that rests on one, or itself changes by over 10%, or whose best doping isn't settled.", "The highest power factor is sought among the dopings of 10¹⁷ to 10²¹ per cm³ that give the coefficient the carriers' own sign, and leave the Fermi level within 0.5 eV of the gap. At 300, 600 and 900 K it is still rising at one of those limits.", "The remaining notes are on the crystal's structure and ground state.", "Learned potentials relaxed some other structures of this formula and put them higher, and DFT didn't calculate them, so one may still be lower."]}, "run_times": {"this_property": ["r²SCAN+SOC single point with band energies, 4 runs (24 atoms, 24 k-points): from 28 s (bands at 6 k-points) to 78 s (bands at 32 k-points) on 16 vCPUs, summing to 3.1 min.", "Gaussian-process model of a hybrid's correction to the bands, 4 runs: 1 to 2 s each on 4 vCPUs (AMD EPYC), summing to 5 s.", "HSE06+SOC single point with band energies, 4 runs (24 atoms, 12 k-points, light settings): from 86 s (bands at 5 k-points) to 3.8 min (bands at 9 k-points) on 32 vCPUs (Intel Xeon), summing to 10 min.", "HSE06+SOC single point with band energies, 3 runs (24 atoms, 12 k-points, light settings): from 8.2 min (bands at 40 k-points) to 13 min (bands at 69 k-points) on 32 vCPUs (Intel Xeon), summing to 30 min.", "BoltzTraP2, band interpolation and Boltzmann transport, 3 runs (24 atoms, 13 bands): from 17 s (64 irreducible k-points) to 19 s (112 irreducible k-points) on 4 vCPUs (Intel Xeon), summing to 53 s.", "BoltzTraP2, band interpolation and search for valleys (24 atoms, 13 bands, 32 irreducible k-points): 2 s on 4 vCPUs (Intel Xeon).", "Together these used 23 vCPU-hours."]}}